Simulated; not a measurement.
{"what": "The least recoil energy that knocks MoO₆S off a surface, as in sputtering and in the ion step of plasma atomic layer etching", "surface": "a monolayer of MoS₂, then modified (added O: 12 in the cell, or 8.6 per nm²)", "kick": "It's given to the group MoO₆S, led by its Mo, with ligands that it shared with its neighbours, along the outward normal. All its atoms get the same velocity, whereas a real collision usually hits one. Of a recoil of the Mo alone, only 43% would be the motion of the group as a whole, so its threshold could be quite different.", "series": "Other records change the material, its ending, the modifier, its coverage, the kicked atoms or the angle.", "method": "Born–Oppenheimer molecular dynamics in plane-wave PAW DFT, with r²SCAN in VASP, a cutoff of 400 eV and no dipole correction. It has Γ alone, Gaussian smearing of 0.08 eV, whose free energy it follows, and the PAW files Mo, O and S.", "search": "The kicked atoms are given one common velocity, and the rest start still, at 0 K. Velocity Verlet moves them on VASP's forces, with no thermostat and a time step that keeps each move under about 0.1 Å. As bonds stretch, the electrons are solved again from spin-polarised starts, and a lower state is taken. A trial near the threshold then goes back to about where that state became the lower. The energy that it still gains is added to the outward motion of the kicked atoms and their ligands. A trial ends once the leading atom has turned back, or has come clear, with whatever it carries, by 2.5 Å more than the covalent radii's sum and at least 4 Å, or by 0.8 Å less once it's over the whole slab and pulled by under 0.2 eV/Å. One that does neither in 1.6 ps or 700 steps, or that nears the slab's next image, counts as not leaving. One that is clear counts as leaving if it has energy to spare. That is its kinetic energy along the normal, less the binding that remains and the numerical drift of the total energy, of which a hot molecule, or one with atoms that weren't kicked, is charged only its rise's share. The binding comes from the slab and the fragment calculated apart, each neutral and as it stands. Kicks are tried until one that takes it off and one that doesn't lie within 6%. That assumes that a stronger kick never does less, which can fail where the atom runs into others or can take them with it. Where that seemed likely, a weaker kick was tried too.", "limits": "This is one site and one direction, and counts only the first flight. What leaves is taken to be neutral, and the electrons stay in their lowest state that was found. Their total spin is free to change, which a real flight may be too quick for, and would then cost more. There are no vibrations, which would spread the threshold, and no spin–orbit coupling, which would lower it for a heavy open-shell atom. It isn't the ion energy at which sputtering begins, since an ion passes on only part of its energy, and that has to be turned outwards.", "check_against_measurements": "Three thresholds in r²SCAN were checked against electron-beam damage. A threshold's largest part is the energy to free an atom, which was checked by 24 elements' cohesive energies, without zero-point or spin–orbit terms. In r²SCAN those are a mean of 0.36 eV (6%) off, and the differences between elements 0.51 eV (25%), of which 94% have the right sign. The three thresholds meet the marks that were set beforehand, and those differences miss theirs, of 20%. Neither check has a surface of this sort, so it's unchecked.", "slab": "Mo₁₆O₁₂S₃₂, over 140 Å². The sheet has the bulk crystal's lattice, and hangs free. The modified layer is the lowest, in r²SCAN+rVV10 in our DFT code, of those that learned potentials proposed after 17,007 trial structures. A plasma leaves a layer that is less ordered, and often thicker. Its lattice is r²SCAN+rVV10's, from our DFT code. Its free atoms were relaxed in r²SCAN in VASP, to a largest force of 0.03 eV/Å.", "threshold_in_r²SCAN": {"eV": 2.59, "between_eV": [2.566, 2.707], "found": "where the spare energy vanishes, by interpolation", "the_Mo_leaves_just_above_it_as": "MoO₉S₃"}, "the_kicked_atoms": {"about": "In r²SCAN, before the kick. Bonds are judged by distance, up to 1.25 times the covalent radii's sum, but none is counted between a compound's cations, and only one for an H on a non-metal. Bader's charges scatter by about 0.1 e between like atoms.", "kicked_mass_Da": 224.0, "depth_of_the_Mo_under_the_highest_atom_Å": 1.9, "bonds_to_the_rest_Å": {"Mo–O": [2.02], "O–S": [1.53]}, "bonds_within_the_group_Å": {"Mo–S": [2.7], "Mo–O": [1.68, 2.0, 2.0, 2.06], "S–O": [1.42, 1.42, 1.58, 1.59]}, "Bader_charges_e": {"the_kicked_Mo": 2.21, "the_whole_group": -0.79, "mean_of_the_atoms_that_hold_it": {"O": -1.23, "S": 2.39}}, "the_slab's_gap_on_these_k_points_eV": 0.39, "the_slab's_moment_μB": 2.0}, "frozen_removal_energy": {"about": "The energy to take the kicked atoms far away with every atom frozen, theirs and the slab's, as single points on the r²SCAN structure. The slab and the free atoms are each neutral, and each the lowest that a few starting spins led to. The other methods start from r²SCAN's electronic states, and only rVV10 has long-range dispersion. Nothing relaxes, so it's more than a desorption energy.", "eV": {"r²SCAN": 5.76, "r²SCAN+rVV10": 6.2, "PBEsol": 5.57, "RPBE": 4.27, "HSE06": 5.98}, "the_methods": "agree that it costs energy", "spread_eV": 1.93, "spread_%_of_r²SCAN's": 33.5, "moments_in_r²SCAN_μB": {"free MoO₆S": 0, "the slab that is left": 0.0}}, "trials_in_r²SCAN": [{"kick_eV": 2.432, "outcome": "the Mo turned back", "after_fs": 770, "steps_calculated": 258, "highest_rise_of_the_group's_centre_Å": 3.02, "drift_of_the_total_energy_%_of_the_kick": 11.8}, {"kick_eV": 2.566, "outcome": "MoO₉S₃ comes clear, but would fall back", "after_fs": 740, "steps_calculated": 248, "highest_rise_of_the_group's_centre_Å": 4.44, "binding_that_remains_eV": 0.19, "spare_eV": -0.02, "drift_of_the_total_energy_%_of_the_kick": 13.0}, {"kick_eV": 2.707, "outcome": "MoO₉S₃ leaves", "after_fs": 617, "steps_calculated": 207, "highest_rise_of_the_group's_centre_Å": 4.33, "binding_that_remains_eV": 0.16, "spare_eV": 0.11, "drift_of_the_total_energy_%_of_the_kick": 13.2}, {"kick_eV": 2.856, "outcome": "MoO₉S₃ leaves", "after_fs": 479, "steps_calculated": 161, "highest_rise_of_the_group's_centre_Å": 3.91, "binding_that_remains_eV": 0.2, "spare_eV": 0.21, "drift_of_the_total_energy_%_of_the_kick": 11.0}, {"kick_eV": 3.013, "outcome": "MoO₉S₃ leaves", "after_fs": 443, "steps_calculated": 149, "highest_rise_of_the_group's_centre_Å": 3.92, "drift_of_the_total_energy_%_of_the_kick": 10.2}, {"kick_eV": 5.021, "outcome": "MoO₉S₃ leaves", "after_fs": 194, "steps_calculated": 66, "highest_rise_of_the_group's_centre_Å": 2.85, "drift_of_the_total_energy_%_of_the_kick": 4.6}, {"kick_eV": 8.368, "outcome": "MoO₉S₃ leaves", "after_fs": 155, "steps_calculated": 53, "highest_rise_of_the_group's_centre_Å": 3.19, "drift_of_the_total_energy_%_of_the_kick": 2.9}], "the_slowest_flight_that_left": {"about": "In r²SCAN, after the kick of 2.707 eV. The rise, the kinetic energy and the pull are along the normal, for the centre of mass of the kicked atoms with any ligands that hung on them, less any that have broken away. Their moment is that within the PAW spheres, which hold only part of it.", "columns": ["fs", "rise_Å", "kinetic_energy_eV", "the_cell's_potential_energy_eV", "pull_back_eV_per_Å", "moment_μB"], "rows": [[38.04, 0.54, 1.86, 0.48, 1.77, 0.9], [80.04, 1.02, 1.27, 1.03, 1.28, 0.89], [137.04, 1.52, 0.61, 1.43, 0.7, 0.82], [212.04, 2.02, 0.47, 1.64, 0.14, 0.66], [290.03, 2.5, 0.41, 1.68, -0.1, 0.46], [374.03, 3.02, 0.44, 1.76, -0.33, 0.02], [455.03, 3.5, 0.32, 1.82, 0.39, 0.09], [548.03, 4.01, 1.6, 0.44, 0.42]], "hardest_pull_eV_per_Å": 2.06, "at_a_rise_of_Å": 0.25, "as_MoO₉S₃_comes_clear": {"angle_from_the_normal_deg": 33, "kinetic_energy_of_its_sideways_motion_eV": 0.15, "kinetic_energy_of_its_rotation_and_vibration_eV": 0.58, "largest_move_of_an_atom_of_the_slab_Å": 0.54}}, "tests_of_the_method": {"The frozen removal energy in r²SCAN on a shifted 2×2 mesh": {"eV": 5.75, "difference_eV": -0.01, "difference_%": -0.2}}, "structure": {"about": "In Å, with atoms counted from 0.", "cell": [[12.693, 0.0, 0.0], [-6.346, 10.992, 0.0], [0.0, 0.0, 21.9]], "symbols": ["S", "S", "S", "S", "S", "S", "S", "S", "S", "S", "S", "S", "S", "S", "S", "S", "Mo", "Mo", "Mo", "Mo", "Mo", "Mo", "Mo", "Mo", "Mo", "Mo", "Mo", "Mo", "Mo", "Mo", "Mo", "Mo", "S", "S", "S", "S", "S", "S", "S", "S", "S", "S", "S", "S", "S", "S", "S", "S", "O", "O", "O", "O", "O", "O", "O", "O", "O", "O", "O", "O"], "positions": [[1.564, 0.919, 1.972], [0.018, 3.719, 1.984], [-1.791, 6.29, 1.674], [-3.112, 9.163, 1.97], [4.755, 0.887, 1.996], [3.155, 3.654, 1.978], [1.496, 6.427, 2.109], [-0.025, 9.026, 2.174], [7.922, 0.844, 2.029], [6.318, 3.633, 1.938], [4.713, 6.43, 1.988], [3.102, 9.134, 2.067], [11.105, 0.907, 1.995], [9.489, 3.602, 1.931], [7.867, 6.408, 1.911], [6.325, 9.176, 1.974], [-0.009, 1.865, 3.541], [-1.673, 4.67, 3.427], [-3.151, 7.221, 3.406], [-4.75, 10.064, 3.518], [3.154, 1.817, 3.529], [1.649, 4.623, 3.558], [-1.08, 6.959, 8.086], [-1.515, 10.093, 3.578], [6.335, 1.836, 3.545], [4.762, 4.565, 3.523], [3.168, 7.282, 3.596], [1.534, 10.073, 3.648], [9.519, 1.817, 3.539], [7.906, 4.564, 3.477], [6.336, 7.336, 3.511], [4.746, 10.071, 3.565], [1.571, 0.908, 5.091], [-0.049, 3.793, 5.049], [-3.291, 5.494, 8.602], [-3.13, 9.063, 5.023], [4.736, 0.952, 5.108], [3.205, 3.626, 5.088], [1.818, 6.464, 6.61], [-0.093, 9.761, 6.727], [7.931, 0.965, 5.133], [6.358, 3.679, 5.086], [4.804, 6.387, 5.103], [3.168, 9.132, 5.145], [11.113, 0.939, 5.109], [9.521, 3.706, 5.036], [7.964, 6.403, 5.017], [6.371, 9.151, 5.09], [-1.804, 6.304, 4.504], [-1.191, 8.766, 7.11], [-3.46, 5.226, 9.982], [-0.267, 7.261, 9.521], [-0.012, 9.403, 4.929], [1.178, 9.316, 7.238], [0.284, 6.39, 6.715], [-4.25, 4.996, 7.676], [2.372, 5.259, 7.169], [1.822, 6.282, 4.848], [-3.058, 7.045, 8.364], [-1.829, 5.104, 8.133]], "held_atoms": [], "kicked_atoms": [22, 34, 50, 55, 58, 59, 51, 49], "direction_of_the_kick": [0, 0, 1], "moves_of_over_0.2_Å_by_the_end_of_the_trial_at_2.707_eV": {"S 0": [-0.18, -0.14, 0.44], "S 1": [-0.21, -0.14, 0.34], "S 2": [0.0, 0.0, 0.5], "S 3": [-0.2, -0.11, 0.48], "S 4": [-0.2, -0.08, 0.36], "S 5": [-0.17, -0.13, 0.37], "S 8": [-0.18, -0.02, 0.31], "S 9": [-0.16, -0.06, 0.37], "S 10": [-0.09, -0.08, 0.37], "S 11": [-0.14, -0.04, 0.34], "S 12": [-0.17, -0.13, 0.41], "S 13": [-0.17, -0.06, 0.38], "S 14": [-0.1, -0.04, 0.44], "S 15": [-0.16, -0.1, 0.47], "Mo 16": [-0.18, -0.11, 0.41], "Mo 17": [-0.15, -0.09, 0.35], "Mo 18": [-0.13, -0.1, 0.52], "Mo 19": [-0.18, -0.1, 0.47], "Mo 20": [-0.19, -0.1, 0.41], "Mo 21": [-0.2, -0.03, 0.24], "Mo 22": [1.63, 0.85, 3.63], "Mo 23": [-0.13, -0.09, 0.35], "Mo 24": [-0.18, -0.06, 0.35], "Mo 25": [-0.18, -0.08, 0.37], "Mo 26": [-0.24, -0.15, 0.24], "Mo 27": [-0.24, -0.07, 0.25], "Mo 28": [-0.18, -0.08, 0.35], "Mo 29": [-0.16, -0.07, 0.39], "Mo 30": [-0.16, -0.09, 0.45], "Mo 31": [-0.19, -0.11, 0.44], "S 32": [-0.16, -0.07, 0.43], "S 33": [-0.14, -0.04, 0.34], "S 34": [3.3, 1.59, 5.65], "S 35": [-0.07, -0.09, 0.48], "S 36": [-0.13, -0.1, 0.36], "S 37": [-0.26, -0.01, 0.35], "S 38": [-0.33, -0.46, 2.2], "S 39": [-1.14, -0.97, 2.45], "S 40": [-0.2, -0.11, 0.32], "S 41": [-0.19, -0.07, 0.37], "S 42": [-0.27, -0.08, 0.36], "S 43": [-0.32, -0.16, 0.33], "S 44": [-0.21, -0.08, 0.4], "S 45": [-0.15, -0.09, 0.38], "S 46": [-0.19, -0.13, 0.45], "S 47": [-0.2, -0.1, 0.46], "O 48": [-0.16, -0.1, 0.46], "O 49": [0.14, -0.66, 3.41], "O 50": [3.95, 2.51, 5.43], "O 51": [1.88, 1.82, 1.96], "O 53": [-1.32, 0.35, 1.65], "O 54": [0.94, 0.26, 3.44], "O 55": [3.38, 0.99, 6.69], "O 56": [-1.66, -0.44, 1.35], "O 57": [-0.21, -0.09, 0.05], "O 58": [2.47, 1.13, 4.91], "O 59": [2.98, 1.54, 5.09]}}, "run_times": ["r²SCAN relaxation in VASP, 2 runs (60 atoms): 1,342 to 3,814 s each on 16 vCPUs (AMD EPYC).", "single point in VASP (r²SCAN), 10 runs (47 to 60 atoms): 232 to 800 s each on 16 vCPUs (AMD EPYC, Intel Xeon).", "single points of a free atom or molecule in VASP, in several spin states (r²SCAN), 7 runs (8 to 13 atoms): 421 to 1,029 s each on 16 vCPUs (AMD EPYC, Intel Xeon).", "a leg of a r²SCAN trajectory in VASP, 28 runs (60 atoms): 1,209 to 5,332 s each on 16 vCPUs (AMD EPYC, Intel Xeon).", "single points in VASP (r²SCAN, r²SCAN+rVV10, PBEsol, RPBE), 2 runs (52 to 60 atoms): 394 to 452 s each on 16 vCPUs (Intel Xeon).", "single points of a free atom or molecule in VASP, in several spin states (r²SCAN, r²SCAN+rVV10, PBEsol, RPBE) (8 atoms): 982 s on 16 vCPUs (AMD EPYC).", "r²SCAN single point in VASP, with Bader's charges by critic2 (60 atoms): 196 s on 16 vCPUs (AMD EPYC).", "single points in VASP (r²SCAN, HSE06), 2 runs (52 to 60 atoms): 870 to 954 s each on 16 vCPUs (AMD EPYC).", "single points of a free atom or molecule in VASP, in several spin states (r²SCAN, HSE06) (8 atoms): 1,817 s on 16 vCPUs (AMD EPYC)."]}